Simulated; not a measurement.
{"formula": "RuP2", "space_group": "Pnnm", "property": "point defect", "of": {"defect": "P vacancy"}, "method": {"name": "DD-RSH-CAM supercell at one k-point, with the atoms held where r²SCAN left them after a search in PBEsol, and corrected for its size", "program": "VASP 6.6.1, with our DFT code for the band gap and the permittivities, and pydefect 0.10.1 for the correction", "known_error": "This sort of defect wasn't checked systematically, but donors' levels deeper than 0.1 eV were 0.4 eV from measured ones on average, and anion vacancies' 0.2 eV."}, "notes": ["Charges from +3 to −3 were calculated, in a supercell of 48 atoms whose images lie 9.7 Å apart. There, at one mean-value k-point, away from Γ, VASP relaxed 18 defect structures with PBEsol, and then, with r²SCAN, the best at each charge that the defect held. A relaxation stops, often at its first step in the second functional, once it is predicted to gain under 4 meV more in the first or 8 meV in the second, and that gain is counted. One that runs out of steps may have up to 50 meV left. The size correction (after Kumagai and Oba) uses a static permittivity of 26 to 33 by axis."], "caution": "Some of these results are doubtful; see the notes after them.", "values": {"host_band_gap_eV": 0.83}, "structure": {"cell": {"a": 5.116, "b": 5.902, "c": 2.896}, "sites": [["Ru", "2a", 0, 0, 0], ["P", "4g", 0.1628, 0.3736, 0]], "relaxed_in": "r²SCAN", "starting_structure": "a measured one from the Crystallography Open Database"}, "ground_state": {"method": "r²SCAN", "program": "our DFT code", "energy_above_hull_meV_per_atom": 0, "magnetic_order": "none"}, "notes_on_the_results": {"notes": ["VASP then ran DD-RSH-CAM on five of the defect's structures and on the perfect cell, with the atoms held. Those are the states that were stable in r²SCAN or might become so, and the hybrid hasn't tested any other charge. The valence-band top is the perfect cell's highest level, moved by r²SCAN's step from its k-point to the true top, and the gap of 0.8 eV is DD-RSH-CAM's by our DFT code. DD-RSH-CAM's share of exact exchange falls from 100% at short range to 6% at long range, which is the inverse of the crystal's electronic permittivity, and is half way between at 0.3 Å. Where a band edge is made of d levels whose shell isn't full, DD-RSH-CAM's gap can be far too wide: by 1 to 3 eV in the monoxides from MnO to NiO (Liu et al., 2020, J. Phys.: Condens. Matter 32, 015502). In our tests it is 0.7 eV too wide in TiO₂, whose shell is empty, and in LiCoO₂, whose cobalt has no moment, it is 6.5 eV where HSE06 gives 4.2.", "The study in r²SCAN has these doubts. A separate search, for the crystal's doping limits, found this defect lower, with a formation energy at the valence-band top of 3.11 eV at a charge of +1. So which charges are stable isn't settled, nor is any level or energy that this undercuts. Whether a charge more positive than 0 is stable isn't known, since that turns on an energy that this method can't give. The hybrid ran only on its structures, so a level beside a charge of +1 and −1 isn't settled here either.", "A charge of +1 isn't counted, since its last carriers may belong to the host, and stay near the defect only in so small a cell. But it may be a real state of the defect.", "As the Fermi level rises through the gap, the defect's charge seems to go from +1 to −1. (+1/−1) isn't settled: at a charge of 0, not every starting structure settled in the search for a distortion that traps its electron. Whatever that state's energy, the charges +1 and −1 cross 0.51 eV above the valence-band top and 0.32 eV below the conduction-band bottom, so the donor level is at least that deep. The charge of −1 may not be stable at all, since the state at a charge of 0 may lie lower.", "Counting from the valence-band top, the study from r²SCAN's energies, in HSE06's gap of 1.1 eV, has (+1/−1) unsettled at 0.23 eV. Not all of that study's levels are settled.", "At a charge of +1, its nearest P (at first 2.24 Å away) moves about 0.35 Å outwards, and its 3 nearest Ru (at first 2.37 Å away) move about 0.1 Å outwards. At a charge of −1, its nearest P (at first 2.24 Å away) moves about 0.35 Å outwards, and its 3 nearest Ru (at first 2.37 Å away) move about 0.1 Å outwards.", "This method has missed carriers that trap themselves on low-spin Co in its oxides, so it may miss one on Ru here, and a level near a band edge may in truth be deeper. Not every starting structure settled in the search for a distortion that traps an electron at a charge of +1, so a lower state at a charge of 0 may have been missed.", "The remaining notes are on the crystal's structure and ground state.", "At its size, the gap in r²SCAN is typically 20 to 40% too narrow, by our tests, and can be under half the real one."]}, "run_times": {"this_property": ["Our DFT code, r²SCAN DFPT permittivity and Born charges with their ground state (6 atoms, 270 k-points, further k-points of its own for the field's response): 14 s on 16 vCPUs (AMD EPYC).", "Our DFT code, RPA@r²SCAN dielectric matrix at one q-point with its ground state (6 atoms, 4 k-points, 785 empty bands, 150 eV screening cutoff): 12 s on 4 vCPUs (Intel Xeon).", "Our DFT code, DD-RSH-CAM single point (6 atoms, 250 k-points): 18 s on 16 vCPUs (AMD EPYC).", "Our DFT code, DD-RSH-CAM's screened stand-in single point with band energies (6 atoms, 250 k-points, bands at 5 k-points): 2.2 min on 16 vCPUs (AMD EPYC).", "Our DFT code, r²SCAN single point (6 atoms, 108 k-points): 4 s on 4 vCPUs (AMD EPYC).", "Our DFT code, HSE06 single point with band energies (6 atoms, 250 k-points, bands at 5 k-points): 52 s on 16 vCPUs (AMD EPYC).", "Our DFT code, r²SCAN single point with band energies (6 atoms, 250 k-points, bands at 4 k-points): 5 s on 4 vCPUs (AMD EPYC).", "Our DFT code, r²SCAN DFPT Γ-point phonons, permittivity and Born charges with their ground state (6 atoms, 270 k-points, further k-points of its own for the field's response): 18 s on 16 vCPUs (AMD EPYC).", "pydefect, finite-size charge corrections, 27 runs: 2 to 3 s each on 4 vCPUs, summing to 67 s.", "Its runs, timed or not, include those on the perfect crystal, and the semilocal search for the defect's structures."]}}